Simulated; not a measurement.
{"formula": "BaAlGe3", "space_group": "Fmm2", "property": "optical response and colour of a metal", "method": {"name": "r²SCAN", "program": "dft", "known_error": "In our tests on 21 metals, its reflectance near 633 nm missed the measured one by 4 percentage points in the median, but by 19 to 28 in copper, TiN and AuAl₂, and in an earlier test by 38 in VN."}, "notes": ["The spectrum is that of independent particles, without local fields or spin–orbit coupling. The free electrons' damping isn't calculated, but taken as 0.1 eV. The transitions between bands are smeared by 0.1 eV, and their lifetimes, which would smooth peaks and dips, are left out.", "A reflectance is a flat surface's at normal incidence, and the colour is that of its mirror reflection in daylight. They and ε are means over polarisations. The film is free-standing and has that mean ε, and the sunlight is AM1.5G. The sphere is far smaller than the wavelength, and a value for a range is a mean over photon energy. The dip is the lowest clear local minimum from 390 to 750 nm, and its place is only rough.", "The lowest plasmon is taken as the first energy at which ε₁ rises through zero with an ε₂ under 2, or under 5 if that zero is sharp. The strongest peak of energy loss can lie far higher. Over 8 eV ε₁ often grazes zero, so the plasmon can be many eV wide, and another zero could have counted. Its energy hasn't been tested against measurement."], "values": {"unscreened_plasma_energy_of_free_electrons_eV": 5.67, "least_unscreened_plasma_energy_over_polarisations_eV": 1.61, "polarisation_of_plasmon_and_onset": "along b", "lowest_plasmon_eV": 12.57, "interband_onset_eV": null, "reflectance_percent": {"450 nm": 58, "550 nm": 53, "633 nm": 52, "650 nm": 51}, "permittivity_at_633_nm": {"ε1": 6.6, "ε2": 21}, "dip_in_reflectance": {"wavelength_nm": 690, "reflectance_percent": 51}, "interband_ε2": {"0.5 eV": 64, "0.75 eV": 26, "1 eV": 13, "1.25 eV": 9.4, "1.5 eV": 11, "2 eV": 21, "3 eV": 21, "5 eV": 6.3}, "colour_CIELAB": {"L*": 78, "a*": 2, "b*": -4, "C*": 4}, "sunlight_absorbed_by_an_opaque_piece_percent": 40, "daylight_through_a_10_nm_film_percent": 21, "width_of_hyperbolic_range_eV": 0.88, "absorption_of_a_small_sphere_in_water_um2_per_um3": {"400 to 700 nm": 11, "700 to 1350 nm": 4.7}, "mean_interband_ε2_from_800_to_2500_nm": 22}, "structure": {"cell": {"a": 6.849, "b": 6.951, "c": 9.78}, "sites": [["Ba", "4a", 0, 0, 0], ["Al", "4a", 0, 0, 0.362], ["Ge", "4a", 0, 0, 0.6315], ["Ge", "8b", 0.25, 0.25, 0.2486]], "relaxed_in": "r²SCAN", "starting_structure": "a calculated one from the Alexandria database"}, "ground_state": {"method": "r²SCAN", "program": "dft", "energy_above_hull_meV_per_atom": 103, "magnetic_order": "none"}, "notes_on_the_results": {"notes": ["The free electrons' plasma energy is 5.67 eV (6.8 along a, 6.9 along b and 1.6 along c). The plasmon is given for light polarised along b, where the crystal conducts best. That polarisation's ε₁ first rises through zero at 1.74 eV, but with an ε₂ of 17 that is too damped to count as a plasmon. The lowest zero that is sharp, or has little loss, is the plasmon at 12.57 eV.", "Up to 8 eV, the mean ε₂ of the transitions between bands has local peaks of 66 at 0.5 eV and 24 at 2.7 eV. For light polarised along b, the ε₂ of the transitions between bands is already over 1 at 0.3 eV, the lowest energy that is looked at, so no onset is given. A clear window, in which it stays under 1 just above the plasmon, is looked for only where the plasmon lies under 5 eV.", "At 633 nm, depending on the polarisation, it reflects 55% along a, 54% along b and 48% along c, a contrast of 7 points.", "The absorption of a small sphere of it in water has no strong, clear peak between 0.5 and 5 eV, but rises to 71 μm² per μm³ by 5 eV. The sphere's plasmon needs ε₁ near −3.5 and a small ε₂.", "From 0.53 eV to 1.41 eV the crystal is hyperbolic: ε₁ is negative for one polarisation and positive for another, and in both larger in size than ε₂. The loss matters least at 0.88 eV, where ε is −66 + 30i along a, −63 + 27i along b and 17 + 5.2i along c. Its lower end is set by the positive ε₁, and just beyond it ε is 12 + 12i along c. Its upper end is set by the negative ε₁, and just beyond it ε is −12 + 13i along a."]}, "run_times": {"this_property": ["r²SCAN single point with independent-particle optics (5 atoms, 600 k-points, 68 bands, k·p interpolation between the k-points): 72 s on 4 vCPUs (Intel Xeon)."]}}